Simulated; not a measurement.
{"formula": "TaPd6Cu3", "space_group": "P2_1/m", "property": "relaxed structure and formation energy", "method": {"name": "r²SCAN", "program": "dft", "known_error": "On alloys and other crystals with few anions or none in our tests, it missed measured formation enthalpies by 0.05 eV per atom and volumes by 1.5% on average. Its competing phases and elements may have used any of our builds. Put on one zero, their energies agreed within 0.13 meV per atom in nine of ten, but about one magnetic run in fifty ended in another state."}, "notes": ["A learned potential took the relaxation's first steps, and DFT finished it. No distortion of lower symmetry was looked for, except any that an order of spins or orbitals brings, so the crystal may be unstable against one.", "The values with spin–orbit coupling rest on a further run, with no atom moved. All the others leave it out.", "The hull is built from a list of measured and predicted phases of these elements, in the same method. Most of those were relaxed by a learned potential and then loosely by DFT, which in a few left the potential's cell as it was.", "In our tests the cohesive energies of 22 transition metals missed by 0.4 eV per atom on average, and a compound carries its elements' errors in proportion.", "The states at the Fermi level are averaged over about 0.1 eV.", "A label such as Pd1 counts that element's sites, in the structure's order.", "The formation energy is relative to bcc Ta, fcc Pd (ferromagnetic in r²SCAN, unlike the real metal; the moments lower that metal by about 10 meV per Pd atom) and fcc Cu.", "Our list of phases has no other structure of this formula, so none was compared."], "values": {"formation_energy_eV_per_atom": -0.241, "energy_above_hull_meV_per_atom": 41, "cohesive_energy_eV_per_atom": 4.66, "band_gap_eV": 0.0, "states_at_fermi_level_per_eV_per_atom": 0.39, "unenhanced_sommerfeld_coefficient_mJ_per_K2_per_mol_of_atoms": 0.91, "density_g_per_cm3": 11.8, "volume_Å3_per_atom": 14.22, "magnetic_order": "none", "formation_energy_with_spin_orbit_eV_per_atom": -0.24, "band_gap_with_spin_orbit_eV": 0.0, "states_at_fermi_level_with_spin_orbit_per_eV_per_atom": 0.39, "dimensions_of_bonding": 3, "is_polar": false, "nearest_neighbours_Å": {"Pd–Cu": 2.53, "Ta–Pd": 2.59}, "neighbours": {"Ta": "10 Pd at 2.59 to 2.85 Å and 2 Ta at 3.21 Å", "Pd1": "4 Cu (1 at 2.63, 2 at 2.67 and 1 at 2.75 Å), 3 Ta (2 at 2.71 and 1 at 2.85 Å) and 5 Pd (1 at 2.72, 2 at 2.77 and 2 at 2.86 Å) [cuboctahedron]", "Pd2": "5 Cu at 2.53 to 2.72 Å, 1 Ta at 2.62 Å and 6 Pd (2 at 2.74, 2 at 2.88 and 2 at 2.93 Å)", "Pd3": "7 Cu at 2.59 to 2.67 Å and 5 Pd (1 at 2.73, 2 at 2.81 and 2 at 2.88 Å) [cuboctahedron]", "Pd4": "4 Cu (2 at 2.62, 1 at 2.64 and 1 at 2.74 Å), 5 Pd (1 at 2.71, 2 at 2.77 and 2 at 2.93 Å) and 3 Ta (2 at 2.71 and 1 at 2.84 Å)", "Pd5": "2 Ta at 2.65 Å, 8 Pd at 2.71 to 2.78 Å and 2 Cu at 2.85 Å [cuboctahedron]", "Pd6": "4 Cu (1 at 2.57, 2 at 2.65 and 1 at 2.73 Å), 1 Ta at 2.59 Å and 7 Pd at 2.72 to 2.86 Å [cuboctahedron]", "Cu1": "10 Pd at 2.61 to 2.85 Å and 2 Cu at 2.82 Å [cuboctahedron]", "Cu2 and Cu3": "8 Pd at 2.53 to 2.74 Å and 4 Cu at 2.82 to 2.91 Å [distorted cuboctahedron]"}, "shortest_distances_of_other_pairs_Å": {"Ta–Cu": 3.48}, "lowest_mixture_of_other_formulas": [{"formula": "TaPd6Cu", "space_group": "P4/mmm", "share_of_atoms": 0.4, "formation_energy_eV_per_atom": -0.337, "structure_is_by_analogy": true}, {"formula": "TaPd5Cu2", "space_group": "I4/mmm", "share_of_atoms": 0.4, "formation_energy_eV_per_atom": -0.316, "structure_is_by_analogy": true}, {"formula": "PdCu3", "space_group": "P4/mmm", "share_of_atoms": 0.2, "formation_energy_eV_per_atom": -0.102, "structure_is_from": "the Materials Project"}], "energy_above_that_mixture_meV_per_atom": 41}, "structure": {"cell": {"a": 8.078, "b": 4.018, "c": 8.825, "beta": 96.8}, "sites": [["Ta", "2e", 0.0656, 0.25, 0.3786], ["Pd", "2e", 0.1534, 0.25, 0.7007], ["Pd", "2e", 0.3724, 0.25, 0.3116], ["Pd", "2e", 0.5402, 0.25, 0.8989], ["Pd", "2e", 0.7466, 0.25, 0.4845], ["Pd", "2e", 0.8427, 0.25, 0.7894], ["Pd", "2e", 0.9402, 0.25, 0.0948], ["Cu", "2e", 0.2546, 0.25, 0.01], ["Cu", "2e", 0.4493, 0.25, 0.6046], ["Cu", "2e", 0.6508, 0.25, 0.1875]], "relaxed_in": "r²SCAN", "before_relaxation": {"source": "a calculated one from the Alexandria database", "space_group": "P2_1/m", "cell": {"a": 8.231, "b": 4.04, "c": 8.91, "beta": 96.05}, "sites": [["Ta", "2e", 0.0647, 0.25, 0.3785], ["Pd", "2e", 0.1517, 0.25, 0.6989], ["Pd", "2e", 0.37, 0.25, 0.3111], ["Pd", "2e", 0.5413, 0.25, 0.8992], ["Pd", "2e", 0.748, 0.25, 0.4863], ["Pd", "2e", 0.8437, 0.25, 0.7901], ["Pd", "2e", 0.9407, 0.25, 0.0957], ["Cu", "2e", 0.2541, 0.25, 0.0087], ["Cu", "2e", 0.4491, 0.25, 0.6044], ["Cu", "2e", 0.6503, 0.25, 0.189]]}}, "notes_on_the_results": {"notes": ["No lower state came from starting with parallel or opposed spins."]}, "run_times": {"relaxation_and_ground_state": ["The learned potential PET-MAD, first guess at the structure, which DFT may not use (20 atoms): 14 s on 4 vCPUs (Intel Xeon).", "r²SCAN single point (20 atoms, 36 k-points, spin-polarised): 75 s on 4 vCPUs (Intel Xeon).", "r²SCAN single point, 12 runs: from 10 s (20 atoms, 120 k-points, light settings) to 82 s (40 atoms, 70 k-points, spin-polarised, light settings) on 16 vCPUs (Intel Xeon), summing to 8.2 min.", "r²SCAN relaxation (20 atoms, 140 k-points, 6 steps): 39 s on 16 vCPUs (Intel Xeon).", "r²SCAN single point with band energies (20 atoms, 150 k-points, bands at 228 k-points): 83 s on 16 vCPUs (Intel Xeon).", "r²SCAN single point with density of states (20 atoms, 72 k-points, 576-point k-mesh for the density of states): 35 s on 16 vCPUs (Intel Xeon).", "r²SCAN+SOC single point with density of states (20 atoms, 72 k-points, 576-point k-mesh for the density of states): 1.9 min on 16 vCPUs (Intel Xeon).", "Together these used 3.5 vCPU-hours."]}}